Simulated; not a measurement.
{"property": "how strain changes a point defect's energies", "host": "rock-salt TiC", "formula": "TiC", "defect": "B on a site of C", "symbol": "B_C", "method": "Plane-wave PAW DFT, in a supercell of 128 sites with 6×6×6 k-points, Methfessel–Paxton smearing of 0.2 eV and the defect's own symmetry, at 0 K and without vibrations, dispersion or spin–orbit coupling. It started on that site and was rattled and relaxed, and no other site was searched. PBEsol relaxed the atoms to 0.005 eV/Å without strain, and to 0.01 at each strain of the series. r²SCAN and RPBE each moved the atoms again, without strain. Each method has its own lattice and elastic constants, and its cutoff's middle is 390 eV in PBEsol, 450 eV in r²SCAN and 390 eV in RPBE. Each relaxed cell was searched for lower electronic states of that symmetry. A strained one starts from the unstrained structure and magnetic order, so another form may come lower under strain. Dipoles come from the stress less the perfect supercell's, averaged over the defect's own symmetry.", "known_error": "On about 4×4×4 k-points the main method (PBEsol, or RPBE in Fe, Co and Ni) missed 63 measured volumes of solutes and vacancies in elemental metals by just over 25% of their mean size on average, with every clear sign right, which narrowly fails a mark that was set beforehand. It was worst in iron and for both vacancies that were checked, whose contractions came out about twice the measured ones. No compound was checked. The series' departures from straight lines depend on the k-mesh, and are unsure.", "definitions": "Strain and stress are positive in tension. The conventional cell's a lies along x and its b in the plane of x and y, and tensors are listed as xx, yy, zz, yz, xz and xy. The elastic dipole is minus the formation energy's slope in the strain, with the atoms' chemical potentials fixed. The relaxation volume is that energy's slope in the pressure, where 1 Å³ is 6.24 meV/GPa. It's the crystal's change of volume at a fixed number of sites. An atom's listed neighbours are only its nearest, and may leave out bonds that are over about a tenth longer. Under biaxial strain the crystal is a film on the named plane with a free face, and under uniaxial stress a bar along the named direction with free sides, both by linear elasticity.", "notes": [], "host_crystal": {"space_group": "Fm-3m", "a_b_c_Å": {"PBEsol": [4.293, 4.293, 4.293], "r²SCAN": [4.327, 4.327, 4.327], "RPBE": [4.359, 4.359, 4.359]}, "volume_per_atom_Å3": {"PBEsol": 9.89, "r²SCAN": 10.13, "RPBE": 10.36}, "bulk_modulus_GPa": {"PBEsol": 268, "r²SCAN": 263, "RPBE": 238}, "elastic_constants_in_PBEsol_GPa": {"C11": 556, "C12": 124, "C44": 173}}, "structure_in_PBEsol": {"point_group_within_0.04_Å": "m-3m", "in_words": "One B has 6 Ti at 2.19 Å, and lies on a site of C, which in the perfect crystal has 6 neighbours at a mean 2.15 Å.", "nearest_atoms_Å": ["B 0.00 0.00 0.00", "Ti -2.19 0.00 0.00", "Ti 0.00 0.00 -2.19", "Ti 0.00 2.19 0.00", "Ti 0.00 -2.19 0.00", "Ti 0.00 0.00 2.19", "Ti 2.19 0.00 0.00"]}, "Bader_charges_and_volumes_in_PBEsol": "B -1.31 e and 12.1 Å³; the perfect host's C -1.66 e and 11.8 Å³; the perfect host's Ti +1.66 e and 8.0 Å³", "elastic_dipole_eV": {"PBEsol": [3.8, 3.8, 3.8, 0.0, 0.0, 0.0], "r²SCAN": [3.9, 3.9, 3.9, 0.0, 0.0, 0.0], "RPBE": [3.6, 3.6, 3.6, 0.0, 0.0, 0.0]}, "relaxation_volume_Å3": {"PBEsol": 2.2, "r²SCAN": 2.3, "RPBE": 2.4}, "slopes_of_the_formation_energy": {"meV_per_%_of_biaxial_strain": {"(0 0 1)": {"PBEsol": -58, "r²SCAN": -58, "RPBE": -55}}, "meV_per_%_of_strain_under_uniaxial_stress": {"[1 0 0]": {"PBEsol": -24, "r²SCAN": -23, "RPBE": -22}}}, "agreement_of_the_methods": "Each of the defect's volumes and slopes has 3 methods. Of the 3 that aren't close to zero, they agree on every sign, and their range is a median 8% of the largest size.", "series_in_PBEsol": {"hydrostatic_pressure": {"volume_change_%": [-1.5, 0.0, 1.5], "pressure_GPa": [4.15, 0.0, -3.89], "defect": {"change_in_formation_energy_meV": [56, 0, -56], "mean_distance_from_B_to_its_6_nearest_Ti_Å": [2.182, 2.195, 2.206]}}, "biaxial_strain_on_(0 0 1)": {"strain_%": [-2.0, -1.0, 0.0, 1.0, 2.0], "stress_GPa": [-14.02, -6.61, 0.0, 5.9, 11.16], "volume_change_per_unit_strain": 1.55, "defect": {"change_in_formation_energy_meV": [121, 59, 0, -57, -113], "mean_distance_from_B_to_its_6_nearest_Ti_Å": [2.17, 2.182, 2.195, 2.207, 2.219]}}, "uniaxial_stress_along_[1 0 0]": {"strain_%": [-1.0, 0.0, 1.0], "stress_GPa": [-5.38, 0.0, 4.84], "volume_change_per_unit_strain": 0.64, "defect": {"change_in_formation_energy_meV": [24, 0, -23], "mean_distance_from_B_to_its_6_nearest_Ti_Å": [2.19, 2.195, 2.2]}}}, "run_times": ["PBEsol relaxation, in the DFT code (128 atoms): 31 s on 32 vCPUs (Intel Xeon).", "PBEsol relaxation and search for lower states of the perfect supercell, in the DFT code (128 atoms): 54 s on 32 vCPUs (AMD EPYC).", "PBEsol relaxation and search for lower states, in the DFT code (128 atoms): 322 s on 32 vCPUs (Intel Xeon).", "PBEsol relaxations and searches for lower states under strain of the perfect supercell, in the DFT code, 3 runs (128 atoms): 163 to 793 s each on 32 vCPUs (AMD EPYC).", "PBEsol relaxations and searches for lower states under strain, in the DFT code, 3 runs (128 atoms): 282 to 1,049 s each on 32 vCPUs (AMD EPYC, Intel Xeon).", "r²SCAN relaxation and search for lower states of the perfect supercell, in the DFT code (128 atoms): 128 s on 32 vCPUs (AMD EPYC).", "r²SCAN relaxation and search for lower states, in the DFT code (128 atoms): 238 s on 32 vCPUs (AMD EPYC).", "RPBE relaxation and search for lower states of the perfect supercell, in the DFT code (128 atoms): 79 s on 32 vCPUs (AMD EPYC).", "RPBE relaxation and search for lower states, in the DFT code (128 atoms): 248 s on 32 vCPUs (AMD EPYC 9755)."]}